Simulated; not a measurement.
{"formula": "Bi2ZnSe4", "space_group": "C2/m", "property": "electric field gradients and quadrupole couplings", "method": {"name": "r²SCAN+rVV10", "program": "dft", "known_error": "In our tests on 74 crystals, 83 quadrupole couplings of various elements lay typically 10% from the measured ones, and within 25% four times in five, though small ones can be far off."}, "notes": ["The gradients are for atoms at rest. Vzz is the tensor's principal value of largest size. A coupling is the size of eQVzz/h, for the isotope's tabulated quadrupole moment Q (Stone, IAEA, INDC(NDS)-0833, 2021, and for Bi arXiv:2503.19488). A site's number counts its element's sites in the structure's order. The gradients are calculated with harder PAW data than usual, which can change the gradients at elements other than Bi by about a tenth.", "Spin–orbit coupling is left out, which can move the gradients at and beside Bi. In our tests it moved some heavy elements' by next to nothing, and Bi's in Bi₂Se₃ by over half.", "The remaining notes are on the crystal's structure and ground state.", "Without spin–orbit coupling, the gap in r²SCAN+rVV10 of a compound of Pb, Bi or Po can be far wider than the real one, as it is in PbTe and Bi₂Te₃.", "With spin–orbit coupling a gap in r²SCAN+rVV10 is usually too narrow, so it needn't be nearer the real one than the gap without."], "values": {"sites": {"Bi1": {"Vzz_1e21_V_per_m2": -4.57, "asymmetry": 0.2, "Vzz_axis": "towards a neighbouring Se", "isotope": "209Bi", "quadrupole_coupling_size_MHz": 46.6, "highest_NQR_line_MHz": 7.75}, "Bi2": {"Vzz_1e21_V_per_m2": -26.7, "asymmetry": 0.03, "Vzz_axis": "towards a neighbouring Se", "isotope": "209Bi", "quadrupole_coupling_size_MHz": 272, "highest_NQR_line_MHz": 45.4}, "Zn1": {"Vzz_1e21_V_per_m2": -10.5, "asymmetry": 0.03, "isotope": "67Zn", "quadrupole_coupling_size_MHz": 30.9, "highest_NQR_line_MHz": 9.28}, "Zn2": {"Vzz_1e21_V_per_m2": -9.38, "asymmetry": 0.03, "isotope": "67Zn", "quadrupole_coupling_size_MHz": 27.7, "highest_NQR_line_MHz": 8.3}, "Se1": {"Vzz_1e21_V_per_m2": 3.06, "asymmetry": 0.23}, "Se2": {"Vzz_1e21_V_per_m2": -4.28, "asymmetry": 0.11}, "Se3": {"Vzz_1e21_V_per_m2": 12.5, "asymmetry": 0.16}, "Se4": {"Vzz_1e21_V_per_m2": 5.92, "asymmetry": 0.25}}}, "structure": {"cell": {"a": 13.294, "b": 4.125, "c": 14.887, "beta": 116.45}, "sites": [["Bi", "4i", 0.2222, 0, 0.3731], ["Bi", "4i", 0.3516, 0, 0.1385], ["Zn", "2a", 0, 0, 0], ["Zn", "2c", 0, 0, 0.5], ["Se", "4i", 0.014, 0, 0.1675], ["Se", "4i", 0.156, 0, 0.6712], ["Se", "4i", 0.335, 0, 0.9488], ["Se", "4i", 0.4005, 0, 0.5651]], "relaxed_in": "r²SCAN+rVV10", "starting_structure": "a calculated one from the Open Quantum Materials Database"}, "ground_state": {"method": "r²SCAN+rVV10", "program": "dft", "energy_above_hull_meV_per_atom": 61, "magnetic_order": "none"}, "notes_on_the_results": {"notes": ["By Löwdin's projections, Bi1's p orbital along the axis of Vzz holds 0.77 electrons, and the two across it 0.77 each on average; Bi2's p orbital along the axis of Vzz holds 0.82 electrons, and the two across it 0.75 each on average. These counts move charge from anions to cations, so they compare only between sites with like neighbours, and to about 0.03 electron. In our tests an imbalance of under 0.2 electron followed the gradient poorly."]}, "run_times": {"this_property": ["r²SCAN+rVV10 single point with electric field gradients (14 atoms, 135 k-points, 800 eV cutoff): 44 s on 16 vCPUs (AMD EPYC).", "r²SCAN+rVV10 single point (14 atoms, 135 k-points): 20 s on 16 vCPUs (AMD EPYC).", "Together these used 17 vCPU-minutes."]}}